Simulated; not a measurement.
{"material": "amorphous Si₅₀Ge₂₀Se₃₀", "nominal_atomic_percent": {"Ge": 20.0, "Se": 30.0, "Si": 50.0}, "how_its_cells_were_made": "A learned potential (a NEP) cooled 6 melts of about 100 atoms (starting temperature 1200 K) at 0.7 K/ps, under 0.3 GPa, and another, PET-MAD, annealed them. VASP, in r²SCAN+rVV10 without spin, then relaxed each glass's atoms and volume at 0 K. The melts were cooled under a load, which was chosen to bring six trial glasses near their measured densities. So fast a quench leaves more disorder than a real glass has, and the composition may really crystallise or unmix.", "cell": "Number 3 of 6. One cell's values scatter about the glass's.", "atoms_in_the_cell": {"Ge": 20, "Se": 30, "Si": 50}, "structure": {"method": "A learned potential's quench, last relaxed in r²SCAN+rVV10 by our DFT code.", "cubic_cell_side_angstrom": 13.331, "positions_angstrom": {"Ge": [[11.3, 0.5, 5.85], [4.82, 8.32, 10.96], [2.45, 3.21, 8.72], [8.28, 13.32, 2.81], [9.79, 5.71, 7.73], [8.63, 2.71, 9.62], [2.24, 3.58, 6.35], [7.03, 1.93, 7.85], [5.04, 8.76, 3.33], [4.37, 4.69, 9.22], [2.71, 11.81, 11.83], [1.59, 7.86, 11.8], [5.78, 5.73, 6.01], [3.86, 4.62, 2.75], [9.52, 6.55, 5.43], [11.75, 8.61, 0.63], [1.27, 12.82, 1.95], [10.47, 12.55, 3.8], [10.06, 10.09, 3.59], [6.99, 7.54, 2.52]], "Se": [[5.42, 1.15, 10.47], [12.94, 9.37, 11.74], [12.35, 8.95, 5.98], [12.21, 9.44, 2.8], [7.02, 9.03, 10.47], [7.66, 3.94, 3.47], [12.0, 2.71, 12.46], [8.1, 1.26, 0.72], [11.23, 6.08, 11.1], [12.03, 2.12, 2.46], [4.61, 11.3, 8.68], [10.95, 5.44, 3.84], [4.45, 1.08, 6.62], [2.52, 6.61, 2.42], [2.15, 3.01, 1.88], [9.46, 2.09, 6.26], [6.16, 11.55, 12.6], [2.78, 10.55, 5.24], [11.32, 12.57, 0.09], [9.47, 8.96, 13.31], [8.14, 11.72, 7.57], [12.5, 6.36, 0.99], [10.11, 10.77, 10.66], [8.62, 5.45, 12.88], [1.7, 10.44, 1.89], [6.54, 10.34, 4.52], [6.5, 0.69, 4.3], [9.22, 0.63, 10.74], [12.02, 2.75, 8.88], [4.79, 6.35, 12.69]], "Si": [[7.45, 6.06, 4.36], [5.93, 2.02, 0.94], [0.44, 4.19, 9.46], [7.2, 11.21, 2.49], [3.8, 4.84, 5.11], [12.7, 0.55, 12.09], [13.32, 6.1, 12.2], [2.37, 2.45, 12.83], [12.73, 2.07, 4.65], [11.39, 6.99, 9.0], [4.71, 2.43, 12.28], [0.81, 11.14, 10.61], [9.72, 12.43, 9.12], [1.91, 0.87, 9.13], [3.87, 7.07, 9.03], [13.19, 13.18, 9.86], [1.55, 0.25, 13.0], [6.72, 6.01, 0.67], [7.72, 4.58, 10.94], [10.04, 8.86, 5.6], [10.73, 9.29, 8.99], [0.58, 3.84, 11.83], [1.62, 1.57, 5.19], [0.19, 6.27, 8.32], [12.17, 13.17, 2.15], [2.69, 11.26, 7.39], [0.71, 5.5, 6.13], [2.4, 0.22, 6.95], [1.2, 9.98, 8.65], [3.72, 8.46, 5.36], [8.9, 9.51, 7.53], [5.31, 11.9, 1.41], [5.41, 4.47, 11.35], [10.87, 3.71, 7.14], [3.92, 10.06, 1.56], [7.16, 8.09, 8.36], [12.22, 4.29, 5.34], [11.78, 12.64, 7.98], [4.99, 0.6, 2.56], [8.47, 9.36, 1.96], [12.4, 10.34, 7.79], [3.7, 12.98, 10.04], [6.32, 4.29, 7.81], [7.72, 5.83, 8.89], [2.71, 1.03, 3.15], [1.66, 7.76, 9.33], [5.12, 7.76, 7.15], [4.3, 10.14, 12.56], [6.05, 4.15, 1.86], [2.34, 6.63, 4.78]]}}, "density": {"method": "The volume that VASP's r²SCAN+rVV10 gave after the learned potential's quench.", "known_error": "It was about 4% under the measured density in 32 chalcogenide glasses and films.", "g_per_cm3": 3.66}, "thermal_conductivity": {"method": "Calculated by the harmonic theory of Allen and Feldman, in r²SCAN+rVV10 without spin, by our plane-wave PAW DFT code. That relaxed the cell's atoms again at its volume, to 0.003 eV/Å, and found its force constants by perturbation theory, at 300 eV and Γ. They were interpolated to 4×4×4 wavevectors. The long-ranged forces of the Born charges are left out in this cell, where the filled and empty levels at that k-point, which may be a defect's, lie within 0.5 eV, and the levels there are smeared by 0.05 eV. A mode's diffusivity sums its couplings to the others by the heat flux, and we gave that sum's delta function a Gaussian's standard deviation of 0.69 meV, which is four spacings of the lower half of the modes. The modes have Bose–Einstein statistics, and the structure is frozen at every temperature. Anharmonicity, the long free paths of sound waves, any electrons' heat and a film's interfaces are left out.", "known_error": "It usually reads low, and it failed its check on changes. For about 35 chalcogenide glasses and films at room temperature, it gave a median of about 0.75 of the measured value, and 0.6 to 1.15 for eight in ten. Most bulk selenides read about 0.7, as did Ge₂Sb₂Te₅, the best-measured film, while one laboratory's films and two Te-rich glasses mostly read high. It followed the changes among bulk Ge–Ga–Se glasses, but among like tellurides it did worse than assuming none. Other temperatures are unchecked, and many such glasses soften or crystallise below 600 K.", "at_300_k_w_per_m_k": 0.278, "along_x_y_and_z_at_300_k_w_per_m_k": [0.266, 0.285, 0.281], "by_temperature_w_per_m_k": {"100 K": 0.216, "150 K": 0.247, "200 K": 0.263, "250 K": 0.272, "300 K": 0.278, "400 K": 0.284, "500 K": 0.287, "600 K": 0.288}}, "run_times": ["r²SCAN+rVV10 relaxation, perturbation theory and Allen–Feldman sums in our DFT code (100 atoms): 563 s on 16 vCPUs (AMD EPYC)."]}